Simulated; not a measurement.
{"film": "amorphous In–Ga oxide (In:Ga = 1:1)", "defect": "one Cl in place of an O", "series": "Cl atoms in place of O in amorphous In–Ga oxide (In:Ga = 1:1), from site to site", "method": "Plane-wave PAW DFT in our DFT code, at the one k-point (¼, ¼, ¼) and at the film's own fixed lattice. r²SCAN found the structures, with the middle of a smooth cutoff at 330 eV in the searches and then at 540 eV. HSE06, DD-PBE0 and HISS are single points at those structures, at 510 eV. DD-PBE0 has 1/ε∞ = 0.275 of exact exchange, by the film's calculated ε∞, and HISS is a double range-separated hybrid. An even number of electrons was relaxed without spin, and then tested for a lower magnetic state in r²SCAN, but not in the hybrids. \"HSE06, relaxed\" is no single point, but has each structure converged again in HSE06. At each charge DFT relaxed starting structures about the site. Where a first round of those gave a form of the wanted sort, with an even number of electrons, a learned potential proposed more. The lowest form of that sort was taken, which needn't be the lowest in the cell. Where hops were searched, it then settled, step by step, into any lower minimum that it reaches with its charge kept, either over less than 0.2 eV or, if that minimum is no hop away, by a way no higher than its lowest hop. The film wasn't annealed about it. At +1 it's the ion Cl⁻ at the chosen O's site, or within 2.5 Å of it. At −1, r²SCAN searched for a form that traps two further electrons on metals, of which one lies within 4.2 Å of that site or of the ion. Where there is none, or the level (+1/−1) lies over the conduction edge, it's a shallow donor as far as this search shows, and any such trap is at most metastable. Its starts had the ion at or beside its site, so that form and level are for an ion that has had no time to diffuse away. Parting into a neutral vacancy and a distant ion is often lower, and is estimated apart, where both were calculated. That adds the vacancy's formation energy to that of the added ion that is its cell's lowest in r²SCAN, with no interaction or barrier. Charge 0 wasn't searched, since all three traps of one electron that we tested gave it to the band in a larger cell. A formation energy has the Fermi level at the same method's conduction edge, counts Cl from ½Cl₂ and O from ½O₂ at rest, and has Kumagai and Oba's correction for a charge's images. A level (q/q′) is the Fermi level at which those charges' lowest forms tie. Unless they say otherwise, levels are counted from the same method's conduction edge in the perfect cell, with its atoms at rest, so a positive one is in the band. The valence edge is that cell's highest filled level, and a level under it means that the holes would rather be in the band. Two charges' forms may lie at different places, and what is calculated from both then includes the energy of that move. The edges are from a 2×2×2 mesh through Γ. Electrons that spread over more than a quarter of the atoms are the band's, and give no value. Atoms' charges and spins, lengths and harmonic wavenumbers are r²SCAN's, the last with all but the defect's own atoms held. A free energy adds the ideal gases, those atoms' modes and an O₂'s spin states, less the chosen O's three modes for each O of the film that those atoms include or replace, and no other change in the film's vibrations or edges. To see whether the glass itself had relaxed, each of r²SCAN's forms was undone and relaxed, which can miss a gain. A form one hop away wasn't, and may include one. It's the end of a hop that was recorded, and others may end lower. In, Ga and Zn count as bonded to O, F or N within 2.65, 2.35 and 2.5 Å, and to Cl within 0.35 more. Two anions are bonded within 2.1 Å, or 2.3 with Cl. A metal's count of O leaves out an added O₂. Its bond to O is broken or made if it passes that length by 0.15 Å on both sides. Coordinates are in Å from the middle of the defect's anions, or from the O that has most of a lone hole, as are a form's distances to the chosen site and to other forms. The film's change leaves out any atom that is added or taken out, with its bonds.", "film's_making": "The film is modelled by 8 cubic, periodic and stoichiometric cells of 180 atoms, with no surface and no hydrogen of their own. A learned potential cooled each from a melt, at 10 K/ps from 1,900 to 700 K, at no pressure. r²SCAN relaxed the cells to zero pressure, though a cube keeps a shear stress of about 1 GPa, and aged them: it put a vacancy (neutral, and +2) or a proton at each O, or a hydride beside each metal atom, relaxed, undid that and relaxed again, and kept any form that was over 0.04 eV lower with no O–O or metal–metal bond. A wider search can still find lower ones. A sputtered or ALD film isn't made so, and its structure may differ.", "known_errors": "At 30 sites of ten such defects in three compositions, r²SCAN's search was repeated with up to twice the starts and other random shakes. Of their 55 forms, 51 kept their energy within 0.05 eV. The other four differed by 0.3 to 0.5 eV (20 to 35% of r²SCAN's mean gap), two each way, so a search can miss a lower form. The two that fell were among the five traps beside F or Cl, so the level (+1/−1) may well be too high, there by 0.15 eV. In cells four times as large, relaxed again in r²SCAN at the lower cutoff and with no new search, 55 formation energies moved by 0.13 eV, and 39 levels by 0.12 (root mean squares; both about 9% of that gap). Those of charged added O, of two holes and of two trapped electrons moved by up to 0.5. At the same structures, 16 r²SCAN levels differed in VASP by 0.04 eV, and 47 formation energies by 0.08 (root mean squares; 3 and 6% of that gap). At 15 sites this defect's formation energy at +1 was higher there, by 0.13 eV (9%) on average, for a reason that we haven't traced. From each method's conduction edge, 27 two-electron levels of added O, and of N, F or Cl in an O's place, lay on average 0.60 eV higher in r²SCAN than in the RPA with G₀W₀'s edge, and 0.42 higher in HSE06 (20 and 14% of G₀W₀'s gap). DD-PBE0's and HISS's differed from the RPA's by 2 and 4% of it (root mean squares).", "lab_check": "No energy or level of this defect in an amorphous film was compared with a measurement, so those and their trends with composition are unchecked. In crystals, the enthalpies of making ZnCl₂, GaCl₃ and InCl₃ from their metals' oxides and Cl₂, with O₂ given off, were compared with measured ones, at 298 K and with r²SCAN's harmonic modes. HSE06's were 0.06 eV off for each Cl (a root mean square; 25% of these small enthalpies), within our bar of 0.2 eV, r²SCAN's 28%, DD-PBE0's 24% and HISS's 9%. HSE06's changes between metals were off by 12% of the measured changes, within our bar of 50%. None has dispersion, which would lower these open crystals, so errors may cancel there. HSE06's gap of amorphous InGaZnO₄ is 21% under measured ones, and DD-PBE0's and HISS's are 8 to 9% over.", "cell": {"atoms": "In36 Ga36 O108", "side_Å": 13.16, "film's_density_g/cm³": 6.02}, "site": "cell 8, site 73 (In2Ga), an O that was chosen at random, apart from its cell's others", "that_O_in_the_perfect_film": {"its_metals_(and_how_many_O_each_has)": "Ga at 1.83 Å (4 O), In at 2.11 Å (5 O), In at 2.16 Å (6 O)", "Bader_charge_e": -1.28, "electron's_potential_energy_over_the_mean_at_O_eV": -0.16, "atoms_within_3.5_Å_of_it_xyz": "O 0.00 0.00 0.00; Ga 0.37 -0.23 1.77; In 1.20 -1.13 -1.33; In -2.04 -0.36 -0.62; O -0.98 -1.35 -2.23; O -2.68 0.56 1.14; O 1.37 -2.63 0.20; O 2.24 -0.24 2.06; O -0.55 0.84 2.96; O -1.85 -2.53 0.17; O -1.97 1.63 -1.94; O 0.08 -1.74 2.77; O 3.01 -0.02 -1.41; O 2.39 2.33 0.42; O -0.22 3.31 0.84"}, "cell's_gap_eV": {"r²SCAN": 1.48, "HSE06": 2.55, "DD-PBE0": 3.5, "HISS": 3.57, "HSE06, relaxed": 2.63}, "calculated_static_permittivity_in_the_correction": 12.9, "charges": [{"charge": "+1", "starting_structures": "26", "it_is": "a chloride ion", "its_anions": [{"atom": "Cl", "its_metals_(and_how_many_O_each_has)": "Ga at 2.45 Å (4 O), In at 2.52 Å (4 O), In at 2.70 Å (5 O)", "Bader_charge_e": -0.63}], "from_the_chosen_site_Å": 0.89, "film's_change": {"furthest_move": "O by 0.85 Å", "move_over_0.5_Å": "1 O", "bonds_made": "1 Ga–O"}, "atoms_within_3.5_Å_xyz": "Cl 0.00 0.00 0.00; Ga 0.45 -1.28 2.04; In 1.15 -1.84 -1.28; In -2.37 -1.23 -0.44; O 2.34 1.51 0.72; O -0.39 2.62 1.14; O -2.19 0.85 -1.72; O 1.00 -2.67 0.67; In -1.48 2.58 -0.64; O -1.11 -2.12 -1.94; O -0.61 -0.11 3.06; O -2.81 -0.33 1.35; O 2.95 -0.78 -1.27; In -1.72 1.55 2.44; Ga 3.12 0.96 -0.85", "its_own_atoms'_wavenumbers_cm⁻¹": [284, 223, 183], "formation_energy_eV": {"r²SCAN": 1.72, "HSE06": 1.98, "DD-PBE0": 2.37, "HISS": 2.47, "HSE06, relaxed": 2.02}, "of_which_the_images'_correction_in_r²SCAN_eV": 0.11, "to_add_for_a_free_energy_eV": {"against": "1 bar of Cl₂ and 0.2 bar of O₂", "100 °C": -0.04, "250 °C": -0.05}}, {"charge": "−1", "starting_structures": "45, of which 30 shared their charge with a band, or had no bond to hold it", "it_is": "a chloride ion, with two electrons trapped near it", "its_anions": [{"atom": "Cl", "its_metals_(and_how_many_O_each_has)": "In at 2.55 Å (4 O), Ga at 2.57 Å (2 O), In at 2.62 Å (5 O)", "Bader_charge_e": -0.64}], "trapped_electrons": {"of_the_highest_filled_level": "Ga with 2 O has 25% (and gains 0.84 e), Ga with 4 O has 11% (and gains 0.30 e)", "closest_of_those_metals": "Ga–Ga at 2.38 Å, against 2.93 in the perfect film"}, "from_the_chosen_site_Å": 0.72, "film's_change": {"furthest_move": "O by 1.33 Å", "move_over_0.5_Å": "1 O, 1 In and 1 Ga", "bonds_broken": "2 In–O and 3 Ga–O", "bonds_made": "2 In–O and 1 Ga–O"}, "atoms_within_3.5_Å_xyz": "Cl 0.00 0.00 0.00; In 1.61 -1.78 -0.85; Ga 0.45 -0.33 2.51; In -2.42 -0.97 -0.22; O -1.37 -1.89 -1.80; O -2.21 1.23 -1.54; O 2.35 1.75 0.89; O -0.40 2.78 1.32; In -1.50 2.90 -0.43; O 1.33 -2.91 0.83; O 3.12 -0.43 -1.20; O -3.10 0.13 1.40; Ga 3.16 1.28 -0.66", "its_own_atoms'_wavenumbers_cm⁻¹": [239, 218, 129], "trapped_electrons'_Kohn–Sham_level_from_the_conduction_edge_eV": {"r²SCAN": -0.14, "HSE06": -0.7, "DD-PBE0": -1.54, "HISS": -1.27, "HSE06, relaxed": -0.77}, "formation_energy_eV": {"r²SCAN": 3.87, "HSE06": 3.83, "DD-PBE0": 3.44, "HISS": 3.63, "HSE06, relaxed": 3.78}, "of_which_the_images'_correction_in_r²SCAN_eV": 0.07, "to_add_for_a_free_energy_eV": {"against": "1 bar of Cl₂ and 0.2 bar of O₂", "100 °C": -0.05}}], "between_the_charges'_forms_in_r²SCAN_Å": {"+1 and −1": 0.4}, "levels_from_the_conduction_edge_eV": {"(+1/−1)": {"r²SCAN": 1.07, "HSE06": 0.93, "DD-PBE0": 0.54, "HISS": 0.58, "HSE06, relaxed": 0.88}}, "stablest_of_these_charges_at_the_conduction_edge,_before_any_hop": {"r²SCAN": "+1", "HSE06": "+1", "DD-PBE0": "+1", "HISS": "+1", "HSE06, relaxed": "+1"}, "those_methods_agree_on_it": true, "formation_energy_of_this_site's_bare_vacancy,_before_any_settling_elsewhere,_by_charge_eV": {"+2": {"r²SCAN": 4.54, "HSE06": 4.72, "DD-PBE0": 5.58, "HISS": 5.98, "HSE06, relaxed": 4.8}, "0": {"r²SCAN": 4.1, "HSE06": 3.93, "DD-PBE0": 3.99, "HISS": 4.42, "HSE06, relaxed": 3.93}}, "energy_of_filling_it_from_½Cl₂,_with_electrons_at_the_conduction_edge_eV": {"from charge 0 to +1": {"r²SCAN": -2.38, "HSE06": -1.94, "DD-PBE0": -1.62, "HISS": -1.95, "HSE06, relaxed": -1.91}, "from charge +2 to +1": {"r²SCAN": -2.81, "HSE06": -2.74, "DD-PBE0": -3.22, "HISS": -3.51, "HSE06, relaxed": -2.78}}, "if_it_parts_into_that_vacancy_and_a_distant_ion": {"added_ions_compared_in_this_cell": 1, "formation_energy_of_the_lowest_at_−1_eV": {"r²SCAN": -0.5, "HSE06": -0.33, "DD-PBE0": -0.79, "HISS": -0.9, "HSE06, relaxed": -0.36}, "its_sum_with_the_neutral_vacancy's_eV": {"r²SCAN": 3.61, "HSE06": 3.59, "DD-PBE0": 3.2, "HISS": 3.51, "HSE06, relaxed": 3.57}, "that_sum_over_the_searched_form_at_−1_eV": {"r²SCAN": -0.26, "HSE06": -0.24, "DD-PBE0": -0.24, "HISS": -0.12, "HSE06, relaxed": -0.21}, "level_(+1/−1)_with_that_sum,_from_the_conduction_edge_eV": {"r²SCAN": 0.94, "HSE06": 0.81, "DD-PBE0": 0.42, "HISS": 0.52, "HSE06, relaxed": 0.78}}, "notes": ["At charge −1, in r²SCAN, the highest filled level lies over the conduction edge or within 0.3 eV of it, so in a larger cell the band may take its electrons.", "In r²SCAN, HSE06, DD-PBE0, HISS and relaxed HSE06 it's a shallow donor here, unless the ion can leave its site behind, and this form at −1 is at most metastable."], "note_on_the_runs": "A run of rough relaxations has up to four, with the time of all and the steps of the longest.", "run_times": ["rough r²SCAN relaxations of a search, in our DFT code, 23 runs (180 atoms): 215 to 2,030 s each on 4 vCPUs (AMD EPYC, Intel Xeon).", "relaxations with a learned potential, and not DFT (180 atoms): 8 s on one shared H100.", "r²SCAN relaxation and single point, in our DFT code, 2 runs (180 atoms): 242 to 303 s each on 8 vCPUs (AMD EPYC, Intel Xeon).", "single points in HSE06, DD-PBE0, HISS, with the search for lower states, in our DFT code, 2 runs (180 atoms): 39 to 114 s each on one H100.", "HSE06 relaxation and single point, in our DFT code, 2 runs (180 atoms): 27 to 28 s each on one H100.", "r²SCAN force constants by finite differences, in our DFT code, 3 runs (180 atoms): 240 to 312 s each on 8 vCPUs (AMD EPYC).", "the molecule Cl₂ in each method, with its modes, in our DFT code (2 atoms): 314 s on 8 vCPUs (Intel Xeon).", "the molecule O₂ in each method, in our DFT code (2 atoms): 256 s on 8 vCPUs (AMD EPYC).", "rough r²SCAN relaxations of a search, in our DFT code (180 atoms): 45 s on 8 vCPUs (AMD EPYC).", "r²SCAN relaxation and single point, in our DFT code (180 atoms): 12 s on one H200.", "single points in HSE06, DD-PBE0, HISS, with the search for lower states, in our DFT code (180 atoms): 46 s on one H200.", "HSE06 relaxation and single point, in our DFT code (180 atoms): 25 s on one H200.", "single points in r²SCAN, HSE06, DD-PBE0, HISS, with the search for lower states, in our DFT code (180 atoms): 130 s on one H200.", "single points in HSE06, with the search for lower states, in our DFT code (180 atoms): 44 s on one H200."]}